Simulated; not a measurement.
{"formula": "KIrIO6", "space_group": "P312", "property": "relaxed structure and formation energy", "method": {"name": "r²SCAN", "program": "The DFT code, and the DFT code for spin–orbit coupling, in r²SCAN's locally collinear form", "known_error": "On oxides and halides in our tests, it missed measured formation enthalpies by 0.07 eV per atom and volumes by 1% on average. Its competing phases and elements may have used any of our builds. Put on one zero, their energies agreed within 0.13 meV per atom in nine of ten, but about one magnetic run in fifty ended in another state."}, "notes": ["A learned potential took the relaxation's first steps, and DFT finished it. No distortion of lower symmetry was looked for, except any that an order of spins or orbitals brings, so the crystal may be unstable against one.", "The values with spin–orbit coupling rest on a further run, with no atom moved and the spins started along c. All the others leave it out.", "The hull is built from a list of measured and predicted phases of these elements, in the same method. Most of those were relaxed by a learned potential and then loosely by DFT, which in a few left the potential's cell as it was.", "In our tests the cohesive energies of 22 transition metals missed by 0.4 eV per atom on average, and a compound carries its elements' errors in proportion.", "The formation energy is relative to bcc K, fcc Ir, solid I₂ and O₂ molecules.", "Our list of phases has no other structure of this formula, so none was compared.", "The magnetic orders were compared without spin–orbit coupling, which is strong on Ir, and can change which is lowest.", "r²SCAN can choose the wrong magnetic order, or give one to a crystal that really has none."], "caution": "Some of these results are doubtful; see the notes after them.", "structure": {"cell": {"a": 5.219, "c": 5.977}, "sites": [["K", "1a", 0, 0, 0], ["Ir", "1d", "1/3", "2/3", 0.5], ["I", "1f", "2/3", "1/3", 0.5], ["O", "6l", 0.3781, 0.0085, 0.6792]], "relaxed_in": "r²SCAN", "before_relaxation": {"source": "a calculated one, made by putting other elements into a structure from the Materials Project or the Crystallography Open Database and relaxing it with the learned potential PET-OMat", "space_group": "P312", "cell": {"a": 5.298, "c": 6.06}, "sites": [["K", "1a", 0, 0, 0], ["Ir", "1d", "1/3", "2/3", 0.5], ["I", "1f", "2/3", "1/3", 0.5], ["O", "6l", 0.3719, 0.0009, 0.6785]]}}, "values": {"formation_energy_eV_per_atom": -0.82, "energy_above_hull_meV_per_atom": 52, "cohesive_energy_eV_per_atom": 3.74, "band_gap_eV": 0.4, "gap_is_direct": false, "least_direct_gap_eV": 0.46, "density_g_per_cm3": 5.35, "volume_Å3_per_atom": 15.66, "magnetic_order": "ferromagnetic", "kind_of_order_is_decided_in_this_method": false, "net_moment_μB_per_formula_unit": 1.0, "formation_energy_with_spin_orbit_eV_per_atom": -0.822, "band_gap_with_spin_orbit_eV": 0.38, "dimensions_of_bonding": 3, "is_polar": false, "nearest_neighbours_Å": {"I–O": 1.93, "Ir–O": 1.99, "K–O": 2.74}, "neighbours": {"K": "6 O at 2.74 Å [KO₆ octahedron, angles 76 to 105°]", "Ir": "6 O at 1.99 Å [IrO₆ octahedron, angles 78 to 95°]", "I": "6 O at 1.93 Å [IO₆ octahedron, angles 81 to 95°]", "O": "1 I at 1.93 Å, 1 Ir at 1.99 Å (I–O–Ir 100°) and 1 K at 2.74 Å"}, "lowest_mixture_of_other_formulas": [{"formula": "KIO3", "space_group": "R3", "share_of_atoms": 0.556, "formation_energy_eV_per_atom": -0.994, "structure_is_from": "the Materials Project"}, {"formula": "IrO2", "space_group": "P4_2/mnm", "share_of_atoms": 0.333, "formation_energy_eV_per_atom": -0.949, "structure_is_from": "the Materials Project"}, {"formula": "O2", "space_group": "C2/m", "share_of_atoms": 0.111, "formation_energy_eV_per_atom": -0.028, "structure_is_from": "the Materials Project"}], "energy_above_that_mixture_meV_per_atom": 52}, "notes_on_the_results": {"notes": ["Another state ties with parallel spins, which are shown by convention.", "Through its 6 O, Ir shares edges with 3 I. Through its 6 O, I shares edges with 3 Ir. That count leaves out K.", "The magnetic order is undecided, since the lowest states are too close to rank with confidence.", "A distortion to a lower symmetry strains the crystal by up to 1.7% and shifts atoms by up to 0.06 Å, which is averaged out in the structure that is given. Before that averaging, Ir has 6 O (2 at 1.94, 2 at 2.01 and 2 at 2.03 Å).", "The band gap is indirect, from M to Γ. Both edges of the gap belong to the minority spin. The least direct gap within one spin lies at M.", "Spin–orbit coupling changes the gap by at most a third, and on average narrows the direct gaps by under a third of the least one, so the bands are taken not to be inverted by it.", "Without a U, the gap in r²SCAN of a compound with moments on an open d shell can be several times too narrow.", "The two runs' gaps are 0.38 eV with the coupling and 0.42 eV without it. The gap with the coupling is given as it stands, so its difference from the ground state's own gap includes the change of PAW data. The spins' common axis was held where it started, and another may be lower in energy.", "With spin–orbit coupling, Ir's spin density can point many ways within each atom, and r²SCAN has no unique form for that. The run with it takes the locally collinear form, which follows the spin's direction at each point. The gap and Ir's spin can depend strongly on that choice, and on the code. The projected form, which is the DFT code's default and takes only the spin along one axis, tends to give narrower gaps, and the multicollinear form wider ones. None is known to be the most accurate. We haven't tested this form's energies or densities of states against another code."]}, "run_times": {"relaxation_and_ground_state": ["The learned potential PET-MAD, first guess at the structure, which DFT may not use (9 atoms): 10 s on 4 vCPUs (Intel Xeon).", "r²SCAN single point, 10 runs (9 atoms): from 12 s (294 k-points, light settings) to 38 s (150 k-points, spin-polarised, light settings) on 4 vCPUs (Intel Xeon), summing to 3.9 min.", "r²SCAN single point, 12 runs (spin-polarised): from 5 s (18 atoms, 147 k-points, light settings) to 54 s (36 atoms, 72 k-points, light settings) on 16 vCPUs, summing to 3.5 min.", "r²SCAN relaxation, 3 runs (spin-polarised): from 17 s (9 atoms, 7×7×7 k-mesh, 7 steps) to 86 s (9 atoms, 294 k-points, 11 steps) on 16 vCPUs (Intel Xeon), summing to 2.5 min.", "r²SCAN single point with band energies, 2 runs (9 atoms, 252 k-points, spin-polarised): 20 s (bands at 20 k-points) and 22 s (bands at 251 k-points) on 16 vCPUs (Intel Xeon).", "r²SCAN single point with band energies (9 atoms, 96 k-points, bands at 17 k-points, spin-polarised): 37 s on 4 vCPUs (Intel Xeon).", "r²SCAN+SOC single point with band energies (9 atoms, 96 k-points, bands at 17 k-points, with a search for the band edges over many further k-points): 5.2 min on 4 vCPUs (Intel Xeon).", "Together these used 2.4 vCPU-hours."]}}